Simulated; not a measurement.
{"formula": "Y2RuZn16", "space_group": "R3m", "property": "plasma frequency and Fermi velocity", "method": {"name": "r²SCAN", "program": "The DFT code and BoltzTraP2 26.3.1", "known_error": "In our tests on 28 metals, its plasma frequencies missed the measured ones by 13% in the median and were mostly too high, most of all in the magnets Fe and FeSn, at 1.7 and 2.6 times the measured."}, "notes": ["BoltzTraP2 interpolated the bands from 552 irreducible k-points. The sums over the Fermi surface are at 300 K, without spin–orbit coupling. The plasma frequency is Drude's, unscreened. All electrons are taken to have one mean free path λ, which isn't calculated. Correlations that make electrons heavier are left out."], "values": {"plasma_frequency_eV": 3.09, "rms_fermi_velocity_1e5_m_per_s": 4.06, "resistivity_times_mean_free_path_1e-16_ohm_m2": 23.2, "lowest_plasma_frequency_eV": 2.89, "highest_plasma_frequency_eV": 3.45, "resistivity_times_mean_free_path_along_best_axis_1e-16_ohm_m2": 19.5, "resistivity_times_mean_free_path_along_worst_axis_1e-16_ohm_m2": 25.6}, "structure": {"cell": {"a": 8.873, "c": 12.902}, "sites": [["Y", "3a", 0, 0, 0], ["Y", "3a", 0, 0, 0.335], ["Ru", "3a", 0, 0, 0.5618], ["Zn", "3a", 0, 0, 0.762], ["Zn", "9b", 0.1637, 0.8363, 0.4923], ["Zn", "9b", 0.166, 0.834, 0.1432], ["Zn", "9b", 0.1725, 0.8275, 0.8427], ["Zn", "18c", 0.0465, 0.3794, 0.3244]], "relaxed_in": "r²SCAN", "starting_structure": "a calculated one from the Alexandria database"}, "ground_state": {"method": "r²SCAN", "program": "dft", "energy_above_hull_meV_per_atom": 15, "magnetic_order": "none"}, "notes_on_the_results": {"notes": ["The plasma frequency is 2.89 eV in the ab plane and 3.45 along c, with a root mean square of 3.09. On their own k-mesh, these sums have 0.34 states per eV and atom at the Fermi level.", "The resistivity times λ is 25.6 × 10⁻¹⁶ Ω m² in the ab plane and 19.5 along c, with a harmonic mean of 23.2."]}, "run_times": {"this_property": ["r²SCAN single point with band energies, 7 runs (19 atoms, 175 k-points): from 20 s (bands at 44 k-points) to 1.8 min (bands at 320 k-points) on 16 vCPUs, summing to 8.1 min.", "BoltzTraP2, band interpolation and Boltzmann transport, 4 runs (19 atoms, 6 bands): from 2 s (44 irreducible k-points) to 4 s (552 irreducible k-points) on 4 vCPUs (Intel Xeon), summing to 11 s.", "Together these used 2.2 vCPU-hours."]}}